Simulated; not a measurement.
{"formula": "BaMnBr4", "space_group": "I4_1/amd", "property": "electric field gradients and quadrupole couplings", "method": {"name": "r²SCAN+U+rVV10 (U = 1.7 eV on Mn)", "program": "dft", "known_error": "In our tests on 74 crystals, none a known magnet or with a U, 83 quadrupole couplings lay typically 10% from the measured ones, but small ones can be far off, and in four salts with nearly degenerate d orbitals Fe's Mössbauer splittings were mostly 1.6 to 3 times too large."}, "notes": ["The gradients are for atoms at rest. Vzz is the tensor's principal value of largest size. A coupling is the size of eQVzz/h, for the isotope's tabulated quadrupole moment Q (Stone, IAEA, INDC(NDS)-0833, 2021).", "The gradients are those of the magnetic state, whose order, uneven filling of the orbitals or slight distortion can give a site a gradient or an asymmetry that the structure's symmetry forbids. Where it makes a site's atoms differ, the largest is given. An NQR line leaves out the hyperfine field of that order, which would split it.", "The remaining notes are on the crystal's structure and ground state.", "In our tests on five chlorides and bromides, the gap in r²SCAN with a U was up to 1.5 eV too narrow.", "r²SCAN+U+rVV10 can choose the wrong magnetic order, or give one to a crystal that really has none."], "structure": {"origin_choice": 2, "cell": {"a": 10.17, "c": 8.871}, "sites": [["Ba", "4a", 0, 0.75, 0.125], ["Mn", "4b", 0, 0.25, 0.375], ["Br", "16h", 0, 0.0642, 0.1905]], "relaxed_in": "r²SCAN+U+rVV10 (U = 1.7 eV on Mn)", "starting_structure": "a calculated one from the Alexandria database"}, "values": {"sites": {"Ba": {"Vzz_1e21_V_per_m2": 0.116, "asymmetry": 0.0, "isotope": "137Ba", "quadrupole_coupling_size_MHz": 0.661, "highest_NQR_line_MHz": 0.33}, "Mn": {"Vzz_1e21_V_per_m2": -2.08, "asymmetry": 0.0, "isotope": "55Mn", "quadrupole_coupling_size_MHz": 16.6, "highest_NQR_line_MHz": 4.99}, "Br": {"Vzz_1e21_V_per_m2": 14.4, "asymmetry": 0.55, "Vzz_axis": "towards a neighbouring Mn", "isotope": "79Br", "quadrupole_coupling_size_MHz": 108, "highest_NQR_line_MHz": 56.5}}}, "ground_state": {"method": "r²SCAN+U+rVV10", "program": "dft", "energy_above_hull_meV_per_atom": 90, "magnetic_order": "antiferromagnetic"}, "notes_on_the_results": {"notes": ["By Löwdin's projections, Br's p orbital along the axis of Vzz holds 1.77 electrons, and the two across it 1.89 each on average. These counts move charge from anions to cations, so they compare only between sites with like neighbours, and to about 0.03 electron. In our tests an imbalance of under 0.2 electron followed the gradient poorly."]}, "run_times": {"this_property": ["r²SCAN+U+rVV10 single point with electric field gradients (12 atoms, 5×5×5 k-mesh, spin-polarised): 36 s on 16 vCPUs (Intel Xeon).", "r²SCAN+U+rVV10 single point (12 atoms, 5×5×5 k-mesh, spin-polarised): 44 s on 16 vCPUs (Intel Xeon).", "Together these used 21 vCPU-minutes."]}}